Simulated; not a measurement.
{"formula": "OsGa2", "space_group": "Fddd", "property": "effective masses", "method": {"name": "r²SCAN without spin–orbit coupling or phonons, as the bare bands' conductivity masses, averaged over each edge's carriers at 300 K", "program": "The DFT code and BoltzTraP2 26.3.1", "known_error": "We have no test on the edges of a gap that may lie between d levels, whose masses depend strongly on the functional."}, "notes": ["A carrier's mass is the harmonic mean over directions.", "The distance to the next band is the least at one k-point, among the states within 0.1 eV of the edge.", "Spin–orbit coupling on its heavy atoms can change the masses markedly.", "Coordinates of k are in the reciprocal axes of the conventional cell.", "The remaining notes are on the crystal's structure and ground state.", "In an intermetallic compound, boride, carbide or silicide of a transition metal, the gap in r²SCAN can be too wide as well as too narrow."], "caution": "Some of these results are doubtful; see the notes after them.", "structure": {"origin_choice": 2, "cell": {"a": 4.718, "b": 8.256, "c": 8.706}, "sites": [["Os", "8a", 0.125, 0.125, 0.125], ["Ga", "16f", 0.125, 0.4577, 0.125]], "relaxed_in": "r²SCAN", "starting_structure": "a calculated one from the Materials Project"}, "values": {"electron_mass_mₑ": 1.3, "electron_masses_by_direction_mₑ": {"along c": 1.1, "along b": 1.4, "along a": 1.5}, "electron_density_of_states_mass_mₑ": 3.9, "effective_density_of_conduction_states_at_300_K_per_cm3": 1.9e+20, "conduction_bottom_at": "near k = (0.6, 0.05, 0)", "distance_to_the_next_conduction_band_eV": 0.27, "hole_mass_mₑ": 0.23, "hole_masses_by_direction_mₑ": {"along a": 0.13, "along c": 0.37, "along b": 0.39}, "hole_density_of_states_mass_mₑ": 0.26, "effective_density_of_valence_states_at_300_K_per_cm3": 3.3e+18, "valence_top_at": "Γ", "distance_to_the_next_valence_band_eV": 0.36}, "ground_state": {"method": "r²SCAN", "program": "dft", "energy_above_hull_meV_per_atom": 60, "magnetic_order": "none"}, "notes_on_the_results": {"notes": ["With spin–orbit coupling the valence top is at the zone-boundary point k = (0.5, 0.5, 0.5), so the holes' masses may differ from these.", "The remaining notes are on the crystal's structure and ground state.", "Learned potentials relaxed some other structures of this formula and put them higher, and DFT didn't calculate them, so one may still be lower."]}, "run_times": {"this_property": ["r²SCAN single point with band energies, 6 runs (6 atoms, 256 k-points): from 6 s (bands at 1 k-point) to 16 s (bands at 320 k-points) on 4 vCPUs (AMD EPYC), summing to 74 s.", "BoltzTraP2, band interpolation and Boltzmann transport (6 atoms, 4 bands, 641 irreducible k-points): 11 s on 4 vCPUs (Intel Xeon).", "Together these used 5.7 vCPU-minutes."]}}